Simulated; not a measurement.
{"formula": "La6Bi3SbSe2", "space_group": "C2/m", "property": "Mössbauer parameters", "of": {"nucleus": "121Sb"}, "method": {"name": "r²SCAN+rVV10", "program": "dft", "known_error": "In our tests its isomer shifts missed 16 measured ones by 0.5 mm/s on average, and its quadrupole couplings missed 83 measured ones of various elements, three of them Sb's, by 10% in the median."}, "notes": ["The parameters are for atoms at rest. Velocities are for the γ ray of 37.13 keV. The coupling is eQVzz, for the ground level's tabulated quadrupole moment Q of −543 mb (Stone, IAEA, INDC(NDS)-0833, 2021).", "The isomer shift is against InSb, from the density at the nucleus by a straight line that is fitted to the measured shifts of 16 sites. In our tests that line put InSb itself at +0.47 mm/s, and not at zero. How well it ranks similar crystals hasn't been tested.", "Spin–orbit coupling is left out, which can move the gradients at and beside Bi and Sb. In our tests it moved some heavy elements' by next to nothing, and Bi's in Bi₂Se₃ by over half."], "values": {"sites": {"Sb": {"isomer_shift_mm_per_s": 1.11, "quadrupole_coupling_mm_per_s": 0.94, "Vzz_1e21_V_per_m2": -2.15, "asymmetry": 0.13, "Vzz_axis": "at 54° to its shortest bond (to La)"}}}, "structure": {"cell": {"a": 7.885, "b": 13.663, "c": 7.868, "beta": 109.54}, "sites": [["La", "4i", 0.2408, 0, 0.738], ["La", "8j", 0.2495, 0.3308, 0.7408], ["Bi", "2a", 0, 0, 0], ["Bi", "4g", 0, 0.3358, 0], ["Sb", "2d", 0, 0.5, 0.5], ["Se", "4h", 0, 0.1669, 0.5]], "relaxed_in": "r²SCAN+rVV10", "starting_structure": "a calculated one from the Alexandria database"}, "ground_state": {"method": "r²SCAN+rVV10", "program": "dft", "energy_above_hull_meV_per_atom": 12, "magnetic_order": "none"}, "notes_on_the_results": {"notes": ["By Löwdin's projections, Sb's valence shell holds 1.52 s and 3.89 p electrons, of which the p orbital along the axis of Vzz holds 1.30 electrons, and the two across it 1.29 each on average. These counts move charge from anions to cations, so they compare only between sites with like neighbours, and to about 0.03 electron. In our tests an imbalance of under 0.2 electron followed the gradient poorly. In a few test crystals an s electron was worth about −19 mm/s of shift, and a p electron +1."]}, "run_times": {"this_property": ["r²SCAN+rVV10 single point with electric field gradients, 2 runs (12 atoms): 32 s (294 k-points) and 45 s (8×8×8 k-mesh) on 16 vCPUs (AMD EPYC).", "r²SCAN+rVV10 single point (12 atoms, 294 k-points): 41 s on 16 vCPUs (AMD EPYC).", "Together these used 31 vCPU-minutes."]}}